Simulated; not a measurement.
{"formula": "La", "space_group": "P6_3/mmc", "property": "Bader charges", "method": {"name": "r²SCAN, with Bader's analysis of the density", "program": "our DFT code", "known_error": "In our tests on over 100 crystals, our DFT code's and VASP's mean charges of an element differed by 0.01 e in the median, and by about 0.3 e at most, in perchlorates, where our DFT code's match a calculation with all the electrons."}, "notes": ["A Bader charge is not an oxidation state: in a salt it's usually smaller, and in an alloy it also counts how the atoms share the space.", "Our own script averages the atoms' charges, and gives any maximum of the density on a bond between two like atoms of a non-metal or metalloid to those atoms.", "Electrons between the atoms, as in an electride, count as an atom's unless the density has a maximum there."], "caution": "The crystal's structure or ground state is in some doubt; see the notes after the results.", "values": {"mean_charges_e": {"La": 0.0}, "mean_basin_volumes_Å3": {"La": 39.1}}, "structure": {"cell": {"a": 3.824, "c": 6.171}, "sites": [["La", "2c", "1/3", "2/3", 0.25]], "relaxed_in": "r²SCAN", "starting_structure": "a calculated one from the Open Quantum Materials Database"}, "ground_state": {"method": "r²SCAN", "program": "our DFT code", "energy_above_hull_meV_per_atom": 14, "magnetic_order": "antiferromagnetic"}, "repeats": [{"of": "Bader's analysis", "report": ["The program critic2 divided VASP's r²SCAN density of our DFT code's structure among the atoms by Bader's method.", "Bader charges, in e, as each element's mean: La +0.00."]}], "notes_on_the_results": {"notes": ["The remaining notes are on the crystal's structure and ground state.", "The crystal's relaxation began in space group Cmcm with 2 atoms in the primitive cell, and ended within 0.03 Å of the higher symmetry of space group P6_3/mmc.", "Another structure of this formula, a measured one (COD 9008525) in space group P6_3/mmc too but with its atoms arranged differently, lies 13 meV per atom below the crystal.", "DFT often gives a metal weak moments that the real one lacks, so this one's may not be real.", "In its magnetic order, a distortion shifts atoms by up to 0.02 Å, which is averaged out in the structure that is given."]}, "run_times": {"this_property": ["Our DFT code, r²SCAN single point with Bader charges, 2 runs (4 atoms, 1,500 k-points, spin-polarised): 26 to 43 s each on 16 vCPUs (AMD EPYC)."]}}